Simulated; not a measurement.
{"formula": "Co3Ni", "space_group": "P6_3/mmc", "property": "magnetocrystalline anisotropy and orbital moments", "method": {"name": "r²SCAN with spin–orbit coupling, in the projected form, by second variation, summed by tetrahedra, without the spins' canting", "program": "dft", "known_error": "On 20 ferromagnetic metals in our tests, given their measured structures and orders, it had the measured easy direction for 16 and the anisotropy constant within a factor of two for 10, but another order can reverse its sign. r²SCAN has no unique form for spins that can tilt. On 60 random magnets with small cells, in the DFT code but with smearing, older PAW data and coarser k-meshes, the spin–orbit part in its multicollinear form, which we trust less, differed from the projected form's by a median of 21%, and had the other sign for 6."}, "notes": ["The anisotropy is for 0 K, and includes the dipolar energy. We haven't tested the orbital moments against measurements.", "The remaining notes are on the crystal's structure and ground state.", "r²SCAN can give a metal moments that are too large, or that the real one lacks, and can choose the wrong order."], "values": {"anisotropy_constant_MJ_per_m3": -0.26, "anisotropy_energy_meV_per_magnetic_atom": -0.017, "easy_plane_at_right_angles_to": "c", "direction_is_clear_of_the_k_point_error": true, "field_that_turns_it_out_of_the_plane_T": 0.39, "spin_magnetisation_T": 1.67, "orbital_moments_μB": {"spins along c": {"Co": 0.075, "Ni": 0.036}, "spins along a": {"Co": 0.074, "Ni": 0.035}}}, "structure": {"cell": {"a": 4.948, "c": 3.999}, "sites": [["Co", "6h", 0.835, 0.67, 0.25], ["Ni", "2c", "1/3", "2/3", 0.25]], "relaxed_in": "r²SCAN", "starting_structure": "a calculated one from the Materials Project"}, "ground_state": {"method": "r²SCAN", "program": "dft", "energy_above_hull_meV_per_atom": 0, "magnetic_order": "ferromagnetic"}, "notes_on_the_results": {"notes": ["Spin–orbit coupling is added to the collinear state by second variation. In r²SCAN the spin moments within atomic spheres are Co 1.95, Ni 0.71 μB. The magnetic atoms are taken to be those of Co and Ni.", "The spins lie in the plane at right angles to c. Along c they cost 0.0173 meV per magnetic atom more, so K = −0.262 MJ/m³, to within about 0.050 from the k-points and how they are summed.", "In meV per magnetic atom, the energy along a less that along c is made of −0.0166 from spin–orbit coupling in second variation with smearing, −0.0018 from removing the smearing and +0.0010 from the dipolar fields between the atoms (without a sample's shape). Half the change in each element's spin–orbit energy is Co −0.0275, Ni +0.0107. That splits what two elements cause together equally between them, and would add up to the first part if second order were exact.", "Orbital moments are means over a site's atoms, projected on orthogonalised (Löwdin) atomic orbitals, in second variation, and positive where parallel to the atom's spin.", "As a magnet it has no easy axis, and so no magnetic hardness.", "The dipolar part is summed over the spin density of the run without spin–orbit coupling. It leaves out each atom's field on itself, taking an atom to be all the points that lie nearest to it. With touching spheres as the atoms, it would be +0.0011 meV per magnetic atom, in place of +0.0010.", "In its projected form, r²SCAN sees the spin density only along the direction that is being tested, so a tilt of the spins away from that direction has no exchange field. Symmetry lets the spins cant when they lie along some of these directions. The projected form leaves out the energy of that canting, which can exceed the whole anisotropy, and reverse its sign.", "The finest k-mesh has 5,120 points. The directions' energies are summed on it by tetrahedra, which have no smearing but converge more slowly with the k-mesh. The density, the spin and orbital moments and the elements' shares have a Gaussian smearing of 0.1 eV. The PAW data and the cutoff, of 561 eV, are the defaults of the DFT code."]}, "run_times": {"this_property": ["r²SCAN single point (8 atoms, 640 k-points, spin-polarised): 22 s on 4 vCPUs (Intel Xeon).", "NumPy and SciPy, dipolar sum over the spin density: 4 s on 4 vCPUs (Intel Xeon).", "r²SCAN single point with force-theorem magnetic anisotropy, continued from the converged state (8 atoms, 640 k-points, 5,120-point k-mesh for the non-self-consistent bands, spin-polarised): 3.0 min on 4 vCPUs (Intel Xeon).", "Together these used 14 vCPU-minutes."]}}